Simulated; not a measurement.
{"step": "Si–O + NH₃ → Si–NH₂ + H–O", "site": "one of the stack's own Si–O bonds", "place": "0.7 Å into the amorphous SiO₂ from interface 1, Si(001) under SiO₂", "stack": "SiO₂ on Si(001)", "series": ["the reactions of one bond (at Si158–O197, one of the stack's own Si–O bonds) in a stack of SiO₂ on Si(001), by the reagent"], "model": "The clean cell has 258 atoms and is 12.2 × 12.2 Å in the plane. It repeats 18 Å of Si and 12 Å of amorphous SiO₂, with no vacuum. In the plane the Si has r²SCAN's lattice constant (a = 5.444 Å). The film is one small, fully bonded network of about 2.3 g/cm³, which stands in for the glass. The channel's atoms with one, two and three bonds to O number 2, 6 and 2 at interface 1, and 4, 5 and 2 at interface 2. The cell is one of 48 networks that were annealed by switching bonds under a model of springs, with six H atoms on chosen sorts of site. The learned potential PET-MAD relaxed the lowest, and r²SCAN chose among eight for a low energy, a clean gap, a small field in the channel and a usual density. The cell was aged until 47 anneals and pushes with PET-MAD proposed nothing that r²SCAN put 0.01 eV lower. r²SCAN then relaxed its atoms and its period. A real interface has many local structures, and this is only one.", "method": "Plane-wave PAW DFT in our DFT code, with waves that fade out about a cutoff of 510 eV and end at 561, the one k-point (¼, ¼, ¼) and 0.01 eV of Gaussian smearing. A model of springs sketched routes for this step, with its possible partners and the sides from which they meet. PET-MAD and another learned potential followed those, and proposed 8 routes. The meta-GGA r²SCAN took a single point at each one's top, and relaxed the ends of each, with all atoms free in a fixed lattice. It ran a climbing-image nudged elastic band of five inner images on 3 of them, and the one with about the lowest top is given, with a preference for the named bonds and for low ends. The screened hybrid HSE06 then relaxed that route's ends and band again. The values in the double range-separated hybrid HISS are single points on HSE06's structures. The values in r²SCAN+rVV10 and the GGA RPBE are single points on r²SCAN's structures. The periodic images of each stage's fitted dipole are removed by this study's own model of layered dielectrics. Every functional's start, top and end were solved with a search for lower electronic states. This is one step at one site of one model, and another mechanism can be lower. The energies have no vibrations, tunnelling or temperature.", "known_errors": "Against 10 measured activation energies of H₂'s reaction with dangling bonds and of the H's loss, with zero-point terms, HSE06 was 0.35 eV off on average (16% of their size). That missed our marks, but beat predicting no change between like cases. The others' mean misses were: HISS 0.36 eV (17%), r²SCAN 0.39 eV (18%). At the Si and Ge of a channel, its barriers counted from H₂ in the gas were on average 0.33 eV too low (21%), and its energies to free an H atom 0.48 eV too high (18%). Some of the measured barriers count from H₂ dissolved in the oxide, which could move that first error by 0.1 eV (6%) either way. Those are all in Si, SiGe, SiC or SiO₂, and no other material's, passivant's or step's energy was checked. In 162 cases drawn at random, a wider search from another seed found a top over 0.1 eV lower in r²SCAN for 11, by up to 1.05 eV (65% of its barrier). In 124 cases, VASP's r²SCAN barrier on the same structures differed by 0.01 eV on average (0.9%).", "notes": ["In HSE06 and r²SCAN the step between the relaxed ends differs from its name, as Si120–Si130 also breaks and Si130–N259 also forms.", "In r²SCAN the path passes a well of at least 0.22 eV, so it is more than one step, and only one of its tops was climbed."], "conventions": "The reaction energy is the end's less the start's. Each is this route's own local minimum, with the reactants or the products side by side, and their lowest form can lie well under it. Atoms keep their numbers in the clean stack, but for added ones and the site's own H, which follow those, and z runs across the layers. Each near atom is given in one periodic image, so a bond may cross the cell's edge. An IAO charge is an atom's charge in our DFT code's intrinsic atomic orbitals.", "bonds_in_HSE06": {"broken": ["Si120–Si130", "Si158–O197", "N259–H262"], "formed": ["Si130–N259", "Si158–N259", "O197–H262"]}, "barrier_eV": {"HSE06": 2.45, "HISS": 2.54, "r²SCAN": 2.39, "r²SCAN+rVV10": 2.34, "RPBE": 2.63}, "reverse_barrier_eV": {"HSE06": 0.74, "HISS": 0.69, "r²SCAN": 0.7, "r²SCAN+rVV10": 0.7, "RPBE": 0.88}, "reaction_energy_eV": {"HSE06": 1.72, "HISS": 1.85, "r²SCAN": 1.69, "r²SCAN+rVV10": 1.64, "RPBE": 1.75}, "eV over the neutral site alone and NH₃ in the gas": {"start": {"HSE06": -0.3, "HISS": -0.32, "r²SCAN": -0.45, "r²SCAN+rVV10": -0.66, "RPBE": -0.03}, "top": {"HSE06": 2.16, "HISS": 2.22, "r²SCAN": 1.94, "r²SCAN+rVV10": 1.67, "RPBE": 2.6}, "end": {"HSE06": 1.42, "HISS": 1.53, "r²SCAN": 1.25, "r²SCAN+rVV10": 0.98, "RPBE": 1.72}}, "agreement_of_the_functionals": {"spread_of_the_barrier": "0.29 eV, or 12% of HSE06's barrier", "all_give_the_reaction_energy_one_sign": true}, "paths": {"HSE06": {"distance_along_it_angstrom": [0.0, 2.87, 5.89, 11.76, 14.74, 18.02, 21.58], "uncorrected_energy_eV": [0.0, 0.09, 0.0, 0.95, 2.45, 1.95, 1.73], "lengths_angstrom": {"Si120–Si130": [2.35, 2.35, 2.35, 2.33, 2.37, 2.4, 3.24], "Si130–N259": [3.96, 3.9, 3.98, 3.23, 3.4, 2.77, 1.84], "Si158–O197": [1.61, 1.61, 1.61, 1.63, 1.91, 2.1, 3.4], "Si158–N259": [4.1, 4.0, 4.11, 2.02, 1.8, 1.7, 1.78], "O197–H262": [3.98, 2.3, 3.34, 2.55, 1.03, 0.97, 0.96], "N259–H262": [1.01, 1.01, 1.01, 1.01, 1.6, 3.26, 3.41]}}, "r²SCAN": {"distance_along_it_angstrom": [0.0, 4.5, 7.5, 10.29, 13.13, 15.89, 17.31], "uncorrected_energy_eV": [0.0, 1.13, 0.91, 2.39, 1.98, 1.76, 1.71], "lengths_angstrom": {"Si120–Si130": [2.36, 2.32, 2.33, 2.38, 2.39, 2.75, 3.28], "Si130–N259": [3.96, 3.36, 3.28, 3.4, 2.99, 1.89, 1.84], "Si158–O197": [1.61, 1.6, 1.63, 1.91, 2.08, 3.05, 3.4], "Si158–N259": [4.08, 2.82, 2.04, 1.8, 1.7, 1.77, 1.78], "O197–H262": [3.98, 3.59, 2.61, 1.03, 0.97, 0.96, 0.97], "N259–H262": [1.01, 1.01, 1.01, 1.62, 3.25, 3.29, 3.42]}}}, "hydrogen's_vibrations_in_r²SCAN": {"moving_atoms_with_all_others_held": ["H262"], "harmonic_modes_per_cm": {"start": [835, 1237, 3422], "top": [708, 1238, 2596], "end": [532, 904, 3615]}, "note": "The top's unstable mode needs atoms that are held here, so it isn't among these, and the top's zero-point term keeps a mode too many.", "zero_point_energy_to_add_eV": {"barrier": {"H": -0.059, "D": -0.042}, "reverse_barrier": {"H": -0.032, "D": -0.022}, "reaction_energy": {"H": -0.028, "D": -0.019}}}, "rates": {"about": "Estimates as (kT/h) exp(−barrier/kT), with any zero-point term above, and with no entropy or tunnelling. They are for atoms that already lie as at that end, so the supply of a reactant isn't in them. A barrier under 0.15 eV has none, nor has a path with no top between its ends, or an end that is held or that lies over a dip. The isotope ratio is from the harmonic partition functions of the modes above. An error of 0.1 eV is a factor of 18 at 125 °C, and of 6 at 400 °C.", "forward at 125 °C": {"log10_per_second": {"HSE06": -17.3, "HISS": -18.5, "r²SCAN": -16.6, "r²SCAN+rVV10": -16.0, "RPBE": -19.6}, "spread_in_decades": 3.6, "rate_over_that_with_D_for_every_moving_H": 1.6}, "forward at 400 °C": {"log10_per_second": {"HSE06": -4.8, "HISS": -5.4, "r²SCAN": -4.3, "r²SCAN+rVV10": -3.9, "RPBE": -6.1}, "spread_in_decades": 2.2, "rate_over_that_with_D_for_every_moving_H": 1.3}, "reverse at 125 °C": {"log10_per_second": {"HSE06": 4.0, "HISS": 4.6, "r²SCAN": 4.5, "r²SCAN+rVV10": 4.5, "RPBE": 2.2}, "spread_in_decades": 2.4, "rate_over_that_with_D_for_every_moving_H": 1.4}, "reverse at 400 °C": {"log10_per_second": {"HSE06": 7.8, "HISS": 8.2, "r²SCAN": 8.1, "r²SCAN+rVV10": 8.1, "RPBE": 6.8}, "spread_in_decades": 1.4, "rate_over_that_with_D_for_every_moving_H": 1.3}}, "electrons_in_HSE06": {"gap of Si, eV": 1.13, "start": {"iao_charges": {"N259": -0.83, "H260": 0.3, "H261": 0.31, "H262": 0.31, "Si158": 1.83, "O197": -0.9}, "localised orbitals over the valence edge of Si": [{"eV": -2.78, "spin": "both", "filling": 1.0, "largest_shares": {"N259": 0.19, "O140": 0.04, "H141": 0.03}}, {"eV": -2.77, "spin": "both", "filling": 1.0, "largest_shares": {"N259": 0.26, "O140": 0.05, "H141": 0.04}}]}, "top": {"iao_charges": {"N259": -0.94, "H260": 0.29, "H261": 0.3, "H262": 0.4, "Si158": 1.72, "O197": -0.78}}, "end": {"iao_charges": {"N259": -0.84, "H260": 0.35, "H261": 0.35, "H262": 0.39, "Si158": 1.79, "O197": -0.86}, "localised orbitals over the valence edge of Si": [{"eV": 0.16, "spin": "both", "filling": 1.0, "largest_shares": {"Si120": 0.27, "Si126": 0.05, "Si111": 0.04}}]}}, "ends_in_HSE06": {"start": [{"atom": "N259", "bonds_angstrom": {"H262": 1.013, "H260": 1.013, "H261": 1.013}, "bond_angles_degrees": [105.6, 106.0, 107.3]}, {"atom": "H260", "bonds_angstrom": {"N259": 1.013}}, {"atom": "H261", "bonds_angstrom": {"N259": 1.013}}, {"atom": "H262", "bonds_angstrom": {"N259": 1.013}}, {"atom": "Si158", "bonds_angstrom": {"O225": 1.59, "O238": 1.606, "O197": 1.61, "O189": 1.612}, "bond_angles_degrees": [103.3, 108.7, 109.7, 110.6, 111.9, 112.3]}, {"atom": "O197", "bonds_angstrom": {"Si158": 1.61, "Si130": 1.636}, "bond_angles_degrees": [129.4]}], "end": [{"atom": "N259", "bonds_angstrom": {"H260": 1.023, "H261": 1.027, "Si158": 1.782, "Si130": 1.837}, "bond_angles_degrees": [103.7, 106.4, 108.5, 109.2, 110.0, 118.2]}, {"atom": "H260", "bonds_angstrom": {"N259": 1.023}}, {"atom": "H261", "bonds_angstrom": {"N259": 1.027}}, {"atom": "H262", "bonds_angstrom": {"O197": 0.963}}, {"atom": "Si158", "bonds_angstrom": {"O238": 1.582, "O225": 1.589, "O189": 1.595, "N259": 1.782}, "bond_angles_degrees": [101.8, 107.3, 107.6, 110.5, 111.7, 117.0]}, {"atom": "O197", "bonds_angstrom": {"H262": 0.963, "Si130": 1.648}, "bond_angles_degrees": [116.0]}]}, "near_atoms_in_HSE06_angstrom": {"start": {"H262": [0.6, 2.47, 1.87], "O197": [0.15, -0.61, -0.61], "N259": [0.98, 1.69, 1.35], "Si158": [0.53, -2.1, -0.14], "H260": [1.47, 2.08, 0.56], "Si130": [0.07, 0.01, -2.12], "H261": [0.2, 1.17, 0.96], "O181": [-0.43, 1.51, -1.74], "O225": [1.38, -2.11, 1.21], "O189": [1.41, -2.67, -1.36], "O243": [0.03, -0.98, 3.12], "O238": [-0.81, -2.98, -0.02], "Si165": [1.52, -1.44, 2.68], "O195": [-3.35, -0.8, -1.07], "O255": [-3.35, 0.43, 1.21], "Si120": [-1.47, -1.03, -3.56], "O140": [2.52, -0.19, 2.71], "O230": [-1.95, 0.58, 3.51], "H141": [2.09, 0.59, 2.26], "O183": [4.07, -0.02, -0.83], "Si111": [2.05, 0.11, -3.43], "Si172": [-4.17, 0.26, -0.16], "O199": [-2.45, 2.72, 2.22], "Si126": [-3.25, -1.83, -2.33], "H139": [3.2, 2.61, 1.64], "O182": [3.3, 2.38, -1.66], "Si122": [3.83, 0.91, -2.17], "Si121": [1.69, -4.12, -2.05], "Si153": [-1.52, -4.28, 0.61], "O213": [-0.57, 4.6, 2.19], "O256": [2.27, 4.48, -0.77], "Si123": [2.78, 3.84, -2.18], "Si162": [-2.06, 4.2, 2.72], "O196": [2.06, -5.11, -0.81]}, "top, those over 0.1 Å from the start": {"H262": [0.0, 0.0, 0.0], "O197": [0.71, -0.31, -0.67], "N259": [-0.96, -1.08, 0.7], "Si158": [0.37, -2.06, -0.01], "H260": [-1.83, -1.13, 0.2], "Si130": [0.27, 0.12, -2.24], "H261": [-1.15, -1.3, 1.66], "O181": [-0.4, 1.54, -1.83], "O189": [1.28, -2.47, -1.37], "O243": [0.29, -0.86, 3.25], "O238": [-0.51, -3.47, -0.16], "Si165": [1.64, -1.56, 2.7], "O140": [2.8, -0.44, 2.74], "O230": [-1.88, 0.47, 3.43], "H141": [3.47, -0.55, 2.06], "Si111": [2.17, 0.22, -3.57], "Si121": [1.62, -3.95, -1.96], "Si153": [-1.52, -4.45, 0.58], "O213": [-0.49, 4.45, 2.28], "O256": [2.27, 4.64, -0.84], "O196": [2.11, -4.93, -0.74]}, "end, those over 0.1 Å from the start": {"H262": [2.33, 1.64, -0.26], "O197": [1.62, 1.01, -0.09], "N259": [-0.25, -0.59, -0.34], "Si158": [0.48, -2.19, -0.04], "H260": [-0.35, -0.11, 0.55], "Si130": [0.68, 0.6, -1.38], "H261": [-1.2, -0.7, -0.72], "O181": [-0.49, 1.71, -1.51], "O189": [1.33, -2.58, -1.33], "O243": [0.14, -0.72, 3.03], "O238": [-0.8, -3.11, 0.11], "O195": [-3.17, -0.77, -1.13], "O255": [-3.22, 0.37, 1.17], "Si120": [-1.18, -0.99, -3.5], "O140": [2.8, -0.49, 2.92], "H141": [2.95, 0.19, 2.26], "O183": [4.27, 0.05, -0.89], "Si111": [2.04, 0.17, -3.31], "Si172": [-4.06, 0.22, -0.21], "Si126": [-3.06, -1.8, -2.43], "O182": [3.42, 2.43, -1.68], "Si122": [3.97, 0.96, -2.24], "Si153": [-1.58, -4.41, 0.65], "O213": [-0.55, 4.51, 2.24], "O196": [2.04, -5.02, -0.75]}}, "other_routes_in_r²SCAN": ["Its top lies 0.00 eV over the given one's, and in it Si158–O197 doesn't change as named and Si158–N259 doesn't change as named.", "Its top lies 0.01 eV over the given one's, and in it Si130–N259 also forms and Si158–N259 doesn't change as named."], "run_times": ["r²SCAN relaxation in our DFT code (258 atoms): 66 s on 16 vCPUs (AMD EPYC).", "r²SCAN single point with a search for lower states in our DFT code (258 atoms): 119 s on 16 vCPUs (AMD EPYC).", "sketches of the reaction's routes from a model of springs: 6 s on 2 vCPUs (AMD EPYC).", "searches for saddles and their ends with a learned potential, and not DFT (262 atoms): 140 s on one shared H100.", "r²SCAN single point in our DFT code, 8 runs (262 atoms): 42 to 266 s each on 16 vCPUs (AMD EPYC, AMD EPYC 9755, Intel Xeon).", "r²SCAN relaxation of a reaction's end in our DFT code, 16 runs (262 atoms): 82 to 741 s each on 16 vCPUs (AMD EPYC, AMD EPYC 9755, Intel Xeon, Intel Xeon 6975P-C).", "search of the reaction's routes with the learned potential PET-MAD (262 atoms): 1,226 s on 16 vCPUs (AMD EPYC).", "r²SCAN elastic band in our DFT code, 3 runs (262 atoms): 42 to 95 s each on one H100.", "r²SCAN single point with a search for lower states in our DFT code, 3 runs (262 atoms): 11 to 12 s each on one H100.", "HSE06 relaxation in our DFT code (258 atoms): 20 s on one H100.", "HSE06 single point with a search for lower states in our DFT code (258 atoms): 34 s on one H200.", "HSE06 relaxation of a reaction's end in our DFT code, 2 runs (262 atoms): 15 to 18 s each on one H100.", "HSE06 elastic band in our DFT code (262 atoms): 212 s on one H100.", "HSE06 single point with a search for lower states in our DFT code, 3 runs (262 atoms): 34 to 35 s each on one H100.", "HISS single point with a search for lower states in our DFT code, 3 runs (262 atoms): 49 to 51 s each on one H100.", "HISS single point with a search for lower states in our DFT code (258 atoms): 60 s on one H200.", "RPBE single point with a search for lower states in our DFT code, 3 runs (262 atoms): 10 s each on one H100.", "RPBE single point with a search for lower states in our DFT code (258 atoms): 65 s on 16 vCPUs (AMD EPYC).", "r²SCAN+rVV10 single point with a search for lower states in our DFT code, 3 runs (262 atoms): 11 to 12 s each on one H100.", "r²SCAN+rVV10 single point with a search for lower states in our DFT code (258 atoms): 100 s on 16 vCPUs (AMD EPYC).", "r²SCAN displacements of hydrogen in our DFT code, 3 runs (262 atoms): 246 to 453 s each on 16 vCPUs (AMD EPYC 9755, Intel Xeon 6975P-C, Intel Xeon Platinum 8488C)."]}